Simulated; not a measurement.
{"formula": "Y3SbTe2", "space_group": "Immm", "property": "Mössbauer parameters", "of": {"nucleus": "121Sb"}, "method": {"name": "r²SCAN+rVV10", "program": "dft", "known_error": "In our tests its isomer shifts missed 16 measured ones by 0.5 mm/s on average, and its quadrupole couplings missed 83 measured ones of various elements, three of them Sb's, by 10% in the median."}, "notes": ["The parameters are for atoms at rest. Velocities are for the γ ray of 37.13 keV. The coupling is eQVzz, for the ground level's tabulated quadrupole moment Q of −543 mb (Stone, IAEA, INDC(NDS)-0833, 2021).", "The isomer shift is against InSb, from the density at the nucleus by a straight line that is fitted to the measured shifts of 16 sites. In our tests that line put InSb itself at +0.47 mm/s, and not at zero. How well it ranks similar crystals hasn't been tested.", "Spin–orbit coupling is left out, which can move the gradients at and beside Sb and Te. In our tests it moved some heavy elements' by next to nothing, and Bi's in Bi₂Se₃ by over half."], "structure": {"cell": {"a": 4.353, "b": 6.149, "c": 13.082}, "sites": [["Y", "2a", 0, 0, 0], ["Y", "4i", 0, 0, 0.3407], ["Sb", "2d", 0.5, 0, 0.5], ["Te", "4j", 0.5, 0, 0.1691]], "relaxed_in": "r²SCAN+rVV10", "starting_structure": "a calculated one from the Alexandria database"}, "values": {"sites": {"Sb": {"isomer_shift_mm_per_s": 1.77, "quadrupole_coupling_mm_per_s": -1.62, "Vzz_1e21_V_per_m2": 3.7, "asymmetry": 0.43, "Vzz_axis": "along b (towards a neighbouring Y)"}}}, "ground_state": {"method": "r²SCAN+rVV10", "program": "dft", "energy_above_hull_meV_per_atom": 5, "magnetic_order": "none"}, "notes_on_the_results": {"notes": ["By Löwdin's projections, Sb's valence shell holds 1.50 s and 4.01 p electrons, of which the p orbital along the axis of Vzz holds 1.33 electrons, and the two across it 1.34 each on average. These counts move charge from anions to cations, so they compare only between sites with like neighbours, and to about 0.03 electron. In our tests an imbalance of under 0.2 electron followed the gradient poorly. In a few test crystals an s electron was worth about −19 mm/s of shift, and a p electron +1."]}, "run_times": {"this_property": ["r²SCAN+rVV10 single point with electric field gradients, 2 runs (6 atoms): 10 s (1,125 k-points) and 18 s (2,560 k-points) on 16 vCPUs (AMD EPYC).", "r²SCAN+rVV10 single point (6 atoms, 480 k-points): 23 s on 4 vCPUs (AMD EPYC).", "Together these used 9.0 vCPU-minutes."]}}